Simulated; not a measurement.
{"material": "amorphous SiO₂/largely crystalline HfO₂ with an oxide layer of 50% Al and 50% Tc", "family": "dipole layers between amorphous silica and largely crystalline hafnia", "design": {"dopant": "Tc", "codopant": "Al", "share": 50}, "added_cations_1e14_per_cm2": {"Al": 3.63, "Tc": 3.63}, "method": "Learned potentials made this structure. NEP89 quenched the two films, and PET-MAD relaxed them, and then, with every mass set to 25 u, melted the middle of the stack at 5000 K, held it at 3200 K for 4.5 ps, cooled it to 1400 K in 9 ps and then to 100 K, and relaxed it. r²SCAN at 500 eV (PAW, Γ point, dipole correction) then relaxed it for up to 12 steps, towards 0.12 eV/Å. Atoms tagged 0 stayed where the potentials put them, and those tagged 2 moved as one body. The undoped stacks' and crystalline oxides' values were calculated beforehand in the DFT code, with the same PAW files. A threshold shift is the vacuum step of a blank, which is the same stack with a layer of HfO₂, less this stack's. In trials with Tc alone, no chain of bonds joined the silica to the hafnia in 8 of 11 cells. The shift of such a cell is that of two separate faces with the oxide between them, and not of a bonded gate stack.", "check_against_measurements": "This method missed its check: for six elements, differences between mean shifts were 0.32 V off, where 0.25 was allowed and predicting no change gives 0.44. That supports a large change's direction, and not its size. The other quantities are unchecked. Measured with Al alone, in other stacks: +40 mV for each 10¹⁴/cm² (Suarez-Segovia et al., IEEE Electron Device Letters), and +0.12 V for 0.56 nm of its oxide (Zheng et al., IEEE Transactions on Electron Devices, 2022). No measured shift was compared for Tc.", "limits": "There is no silicon channel, gate metal or fixed charge, and the layer was put at the interface by hand. The potentials have no explicit long-range electrostatics. PET-MAD's energies favour large dipoles more than r²SCAN's do, so it probably exaggerates differences between layers. The slab's free faces can set its gap. The melt's height is fixed by an assumed volume for each oxide, which the added thickness mostly repeats.", "note": "This is one small glass. Its step scatters from glass to glass by 0.6 to 1.2 V, depending on the layer, so only the mean of many is a prediction. A state's shares are as the DFT code divides it among the atoms, and another division would give other shares.", "zero_of_the_shifts": "The blank only adds HfO₂ to HfO₂, which should shift nothing, yet its vacuum step lies 0.26 ± 0.05 V from that of the stack with no layer, for an unknown cause. So the zero of these shifts is unsure by about that much, and those from the blank were mostly more negative than the measured ones.", "r2SCAN": {"vacuum_step_hafnia_less_silica_eV": -2.399, "slab_gap_eV": 2.423, "highest_filled_state_shares": {"Si": 0.03, "O": 0.97, "Hf": 0.0, "Tc": 0.0, "Al": 0.0}, "lowest_empty_state_shares": {"Si": 0.0, "O": 0.49, "Hf": 0.01, "Tc": 0.48, "Al": 0.01}, "threshold_shift_V": 1.007, "largest_force_left_eV_per_angstrom": 0.118, "dopants": {"Al": {"effective_coordination_number": 4.55, "oxygen_bond_angstrom": 1.83, "share_of_its_oxygens_on_Si": 0.0, "share_of_its_oxygens_on_Hf": 0.81}, "Tc": {"effective_coordination_number": 3.81, "oxygen_bond_angstrom": 1.714, "share_of_its_oxygens_on_Si": 0.0, "share_of_its_oxygens_on_Hf": 0.25}}, "Si_O_Si_bridges": 48, "oxygens_on_one_Si": 0, "O_O_bonds": 0}, "structure_from_the_learned_potentials": {"cell_angstrom": [10.5, 10.5, 30.0], "elements": "Si O O O O O O O O O Si Si O Si O O O O O Si O O Si Si Si O O Si O O O O O Si Si Si Si O O O Si O Si O O Si O Si O O O O O O O Si Si O O Si O Si Si O O Si O O O O O Si Hf Hf O Hf Hf O O O Hf O Hf O O O O O O O O O O O Hf Hf O O O O O O O O O O O Hf O O O Hf O Hf Hf O Hf O O Hf O Hf Hf O O Hf O O Hf O O Hf Hf O Hf O O O Hf O Hf O O Hf O O O O O O O Tc Tc Al O O O Tc O O O Al O O O Al O O O Al Tc O", "tags": "0100100000001111101000011001101000111101010101101010101100100110000111101112121222122222222111221122211212211212121112121222111221112121111212211111111111111111111111111111", "positions_angstrom": [[1.001, 0.464, 6.025], [0.797, 9.254, 9.74], [0.733, 9.462, 5.398], [10.414, 1.648, 5.683], [2.743, 8.91, 11.596], [9.079, 9.995, 8.362], [3.467, 5.588, 7.237], [7.79, 6.24, 5.037], [2.524, 7.428, 5.412], [0.857, 7.606, 7.35], [3.625, 1.691, 6.488], [9.263, 5.832, 5.619], [9.089, 1.821, 12.045], [4.189, 9.544, 11.358], [6.278, 1.948, 12.099], [7.592, 4.06, 11.943], [7.305, 6.631, 11.402], [1.061, 4.887, 7.586], [0.594, 10.461, 12.016], [0.24, 6.236, 7.979], [2.949, 3.075, 6.975], [9.174, 3.035, 7.716], [0.988, 7.881, 5.747], [8.149, 5.288, 11.07], [2.335, 3.727, 11.02], [4.939, 6.402, 5.088], [7.831, 2.153, 5.659], [0.079, 1.427, 11.458], [0.303, 6.392, 9.559], [4.55, 7.909, 7.169], [4.878, 1.843, 9.885], [6.599, 3.22, 7.716], [0.977, 0.293, 7.63], [2.572, 4.368, 7.849], [7.7, 2.499, 11.534], [0.055, 10.42, 8.892], [0.516, 6.184, 11.152], [7.434, 9.004, 10.214], [10.41, 6.859, 5.027], [5.371, 8.494, 11.804], [3.802, 6.824, 6.204], [7.746, 2.339, 9.915], [9.294, 2.764, 6.093], [8.071, 4.828, 9.484], [5.089, 1.95, 5.821], [6.437, 7.826, 10.759], [2.679, 3.94, 9.422], [7.906, 3.385, 8.693], [1.185, 2.639, 11.429], [3.947, 0.714, 7.722], [4.183, 0.507, 12.068], [9.305, 6.053, 7.244], [10.372, 1.19, 9.856], [6.349, 5.993, 7.198], [1.788, 5.21, 11.47], [4.756, 1.929, 11.504], [7.565, 9.588, 8.692], [6.233, 4.165, 5.262], [0.584, 7.662, 11.825], [6.339, 5.727, 5.592], [6.504, 0.295, 8.467], [4.97, 0.544, 8.932], [1.16, 9.098, 11.318], [2.498, 0.951, 5.577], [7.126, 8.416, 7.673], [6.422, 2.822, 6.129], [9.533, 4.225, 5.367], [9.654, 5.474, 11.621], [5.66, 7.173, 9.487], [3.721, 3.178, 11.749], [4.454, 9.763, 9.77], [5.906, 7.376, 7.904], [1.796, 8.157, 20.784], [8.979, 2.702, 20.803], [1.435, 2.363, 16.432], [8.84, 7.04, 24.544], [5.378, 8.066, 20.881], [1.836, 8.295, 22.96], [5.249, 4.474, 15.276], [1.839, 0.32, 23.155], [3.588, 9.707, 23.444], [5.338, 8.295, 22.962], [5.321, 2.673, 20.849], [0.092, 5.891, 24.968], [3.588, 3.084, 24.915], [8.839, 5.568, 23.158], [0.089, 8.33, 24.917], [5.337, 3.044, 22.959], [7.085, 3.083, 24.914], [7.088, 8.333, 24.92], [3.59, 0.644, 24.968], [3.636, 9.454, 21.102], [3.646, 4.196, 21.316], [0.271, 1.549, 20.922], [3.589, 4.455, 23.444], [0.089, 9.705, 23.446], [7.117, 4.114, 21.328], [3.574, 6.958, 21.114], [0.089, 3.082, 24.913], [7.088, 0.643, 24.973], [1.839, 3.045, 22.959], [5.447, 6.568, 19.476], [0.091, 4.123, 21.27], [3.589, 5.893, 24.971], [9.411, 3.416, 15.518], [8.838, 8.295, 22.962], [5.341, 0.319, 23.154], [3.388, 0.358, 19.489], [2.587, 10.259, 14.692], [5.338, 5.569, 23.155], [10.437, 9.383, 21.367], [7.088, 9.706, 23.448], [0.043, 7.056, 17.669], [1.84, 7.04, 24.542], [7.117, 0.174, 19.491], [7.489, 7.93, 17.105], [3.639, 5.531, 19.71], [8.838, 0.319, 23.159], [2.213, 7.908, 16.17], [5.339, 1.79, 24.542], [1.517, 9.77, 19.513], [8.838, 1.791, 24.544], [5.338, 7.04, 24.544], [7.087, 5.894, 24.968], [0.11, 6.875, 20.811], [7.116, 5.287, 19.734], [8.905, 4.113, 19.309], [0.089, 0.643, 24.969], [1.84, 1.792, 24.542], [2.193, 1.913, 18.959], [7.101, 9.434, 21.184], [8.841, 7.937, 20.912], [7.087, 4.456, 23.444], [5.286, 1.142, 19.338], [0.09, 4.456, 23.443], [6.396, 2.785, 16.99], [7.118, 1.667, 20.937], [2.017, 6.825, 19.169], [5.597, 7.481, 17.574], [1.841, 5.57, 23.152], [0.06, 5.499, 19.226], [3.585, 8.334, 24.914], [8.838, 3.044, 22.96], [1.838, 2.84, 20.888], [7.141, 0.156, 17.336], [1.908, 4.287, 19.456], [9.047, 9.133, 19.197], [1.19, 4.907, 17.335], [8.639, 6.596, 19.214], [7.804, 9.549, 14.807], [5.358, 4.076, 19.369], [6.551, 10.008, 15.814], [0.471, 2.982, 15.035], [2.04, 3.337, 17.788], [8.967, 1.081, 19.42], [5.234, 8.777, 16.001], [3.292, 10.285, 17.421], [5.388, 4.11, 16.897], [6.473, 5.472, 17.498], [3.526, 1.637, 21.118], [1.224, 4.282, 14.269], [1.895, 6.565, 17.338], [0.585, 10.11, 16.548], [0.382, 1.695, 13.938], [3.773, 3.527, 17.345], [10.376, 0.025, 19.939], [3.816, 6.264, 17.523], [5.563, 8.997, 19.019], [7.12, 6.842, 21.192], [9.006, 7.831, 17.934], [2.171, 9.676, 16.2], [5.79, 0.775, 15.037]]}, "structure_after_r2SCAN": {"cell_angstrom": [10.5, 10.5, 30.0], "elements": "Si O O O O O O O O O Si Si O Si O O O O O Si O O Si Si Si O O Si O O O O O Si Si Si Si O O O Si O Si O O Si O Si O O O O O O O Si Si O O Si O Si Si O O Si O O O O O Si Hf Hf O Hf Hf O O O Hf O Hf O O O O O O O O O O O Hf Hf O O O O O O O O O O O Hf O O O Hf O Hf Hf O Hf O O Hf O Hf Hf O O Hf O O Hf O O Hf Hf O Hf O O O Hf O Hf O O Hf O O O O O O O Tc Tc Al O O O Tc O O O Al O O O Al O O O Al Tc O", "tags": "0100100000001111101000011001101000111101010101101010101100100110000111101112121222122222222111221122211212211212121112121222111221112121111212211111111111111111111111111111", "positions_angstrom": [[1.001, 0.464, 6.025], [0.792, 9.282, 9.763], [0.733, 9.462, 5.398], [10.414, 1.648, 5.683], [2.741, 8.944, 11.607], [9.079, 9.995, 8.362], [3.467, 5.588, 7.237], [7.79, 6.24, 5.037], [2.524, 7.428, 5.412], [0.857, 7.606, 7.35], [3.625, 1.691, 6.488], [9.263, 5.832, 5.619], [9.125, 1.846, 12.063], [4.199, 9.552, 11.359], [6.297, 1.955, 12.093], [7.61, 4.067, 11.952], [7.313, 6.635, 11.404], [1.061, 4.887, 7.586], [0.607, 10.508, 12.042], [0.24, 6.236, 7.979], [2.949, 3.075, 6.975], [9.174, 3.035, 7.716], [0.988, 7.881, 5.747], [8.158, 5.294, 11.069], [2.349, 3.744, 11.021], [4.939, 6.402, 5.088], [7.831, 2.153, 5.659], [0.089, 1.451, 11.425], [0.302, 6.41, 9.56], [4.55, 7.909, 7.169], [4.882, 1.842, 9.885], [6.599, 3.22, 7.716], [0.977, 0.293, 7.63], [2.572, 4.368, 7.849], [7.724, 2.508, 11.538], [0.052, 10.425, 8.886], [0.522, 6.202, 11.15], [7.431, 9.008, 10.215], [10.41, 6.859, 5.027], [5.366, 8.488, 11.802], [3.802, 6.824, 6.204], [7.769, 2.341, 9.922], [9.294, 2.764, 6.093], [8.073, 4.827, 9.488], [5.089, 1.95, 5.821], [6.438, 7.826, 10.759], [2.685, 3.943, 9.424], [7.906, 3.385, 8.693], [1.197, 2.654, 11.444], [3.947, 0.714, 7.722], [4.216, 0.513, 12.074], [9.305, 6.053, 7.244], [10.38, 1.21, 9.836], [6.349, 5.993, 7.198], [1.794, 5.226, 11.469], [4.773, 1.937, 11.5], [7.565, 9.588, 8.692], [6.233, 4.165, 5.262], [0.587, 7.682, 11.829], [6.339, 5.727, 5.592], [6.504, 0.295, 8.467], [4.971, 0.545, 8.929], [1.158, 9.128, 11.336], [2.498, 0.951, 5.577], [7.126, 8.416, 7.673], [6.422, 2.822, 6.129], [9.533, 4.225, 5.367], [9.664, 5.486, 11.621], [5.664, 7.172, 9.487], [3.734, 3.187, 11.746], [4.454, 9.768, 9.774], [5.906, 7.376, 7.904], [2.543, 8.38, 20.871], [9.708, 2.928, 20.89], [1.829, 2.622, 16.658], [9.575, 7.224, 24.637], [6.111, 8.291, 20.973], [2.572, 8.479, 23.052], [5.818, 4.959, 15.348], [2.575, 0.504, 23.247], [4.324, 9.891, 23.536], [6.074, 8.479, 23.054], [6.043, 2.911, 20.926], [0.827, 6.075, 25.06], [4.324, 3.268, 25.008], [9.574, 5.752, 23.251], [0.824, 8.514, 25.009], [6.073, 3.228, 23.051], [7.82, 3.267, 25.007], [7.824, 8.517, 25.012], [4.326, 0.828, 25.061], [4.384, 9.671, 21.202], [4.371, 4.412, 21.397], [1.002, 1.766, 21.012], [4.324, 4.64, 23.536], [0.824, 9.889, 23.539], [7.818, 4.337, 21.388], [4.303, 7.17, 21.231], [0.825, 3.266, 25.005], [7.823, 0.827, 25.066], [2.575, 3.229, 23.051], [6.154, 6.828, 19.561], [0.811, 4.314, 21.397], [4.325, 6.077, 25.063], [9.836, 3.913, 15.993], [9.573, 8.479, 23.054], [6.076, 0.503, 23.247], [4.119, 0.615, 19.618], [2.953, 10.617, 14.876], [6.073, 5.754, 23.248], [11.163, 9.593, 21.458], [7.824, 9.89, 23.541], [0.782, 7.323, 17.764], [2.576, 7.224, 24.634], [7.841, 0.414, 19.589], [8.222, 8.225, 17.208], [4.365, 5.763, 19.803], [9.573, 0.503, 23.252], [2.971, 8.203, 16.296], [6.075, 1.975, 24.635], [2.268, 10.019, 19.641], [9.574, 1.975, 24.636], [6.074, 7.225, 24.637], [7.823, 6.078, 25.061], [0.858, 7.095, 20.846], [7.832, 5.521, 19.781], [9.642, 4.361, 19.405], [0.825, 0.827, 25.062], [2.575, 1.976, 24.634], [2.942, 2.187, 19.072], [7.842, 9.646, 21.282], [9.574, 8.148, 20.995], [7.823, 4.64, 23.536], [6.006, 1.392, 19.45], [0.825, 4.64, 23.535], [7.009, 3.187, 16.952], [7.842, 1.893, 21.032], [2.83, 7.139, 19.217], [6.365, 7.747, 17.655], [2.577, 5.754, 23.244], [0.76, 5.756, 19.236], [4.32, 8.518, 25.006], [9.573, 3.229, 23.052], [2.551, 3.087, 20.975], [7.824, 0.477, 17.435], [2.594, 4.566, 19.558], [9.791, 9.372, 19.302], [1.916, 5.189, 17.429], [9.349, 6.848, 19.266], [8.39, 9.921, 14.862], [6.046, 4.32, 19.422], [7.178, 10.367, 15.916], [0.753, 3.264, 15.336], [2.704, 3.58, 17.873], [9.694, 1.315, 19.523], [5.925, 9.082, 16.138], [3.952, 10.611, 17.502], [5.968, 4.488, 16.938], [7.191, 5.767, 17.58], [4.242, 1.86, 21.236], [1.55, 4.432, 14.416], [2.651, 6.824, 17.416], [1.181, 10.246, 16.917], [0.364, 1.953, 14.346], [4.397, 3.737, 17.325], [11.104, 0.246, 20.033], [4.578, 6.397, 17.58], [6.304, 9.253, 19.123], [7.853, 7.049, 21.263], [9.747, 8.105, 18.01], [2.752, 9.962, 16.391], [6.359, 1.126, 15.195]]}, "run_times": ["melt and quench of 2 cells with the learned potential PET-MAD, 64 runs (172 atoms): 3,551 to 6,414 s each on 4 vCPUs (AMD EPYC, Intel Xeon).", "r²SCAN relaxation, 128 runs (172 atoms): 168 to 1,793 s each on 16 vCPUs (AMD EPYC, Intel Xeon).", "HSE06 single point, 2 runs (172 atoms): 1,101 to 1,253 s each on 16 vCPUs (AMD EPYC, Intel Xeon)."]}